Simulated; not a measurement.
{"property": "capture of carriers at a defect's level", "host": "β-Ga₂O₃", "formula": "Ga2O3", "space_group": "C2/m", "defect": "Li on a site of Ga next to N on a site of O", "symbol": "Li_Ga–N_O", "level": "(0/-1)", "lies_on": "site 1 of O's 3 kinds (3 Ga at a mean 1.91 Å in the crystal) and site 2 of Ga's 2 kinds (6 O at a mean 2.00 Å in the crystal)", "method": "Every value is calculated by DFT, and not measured, in our plane-wave PAW DFT code. Each is under its method's name: the screened hybrid HSE06; DD-r²SCAN, which is r²SCAN with a share of 1/ε∞ = 0.265 of unscreened exact exchange; the middle-range hybrid HISS; or plain r²SCAN, whose gap is too narrow. The cell has 170 sites, on r²SCAN's lattice, with one mean-value k-point and smooth cutoffs centred on 510 eV (HSE06 and HISS) and 540 eV (DD-r²SCAN and r²SCAN). Each charge's start came from a search of many sites, shapes and spins in r²SCAN and HSE06, on an earlier build. HSE06 relaxed those starts. To find two states that a downhill path joins, one charge's structure is then given the other charge and relaxed. Each method relaxed both states at those spins, and followed each along the line through the minima, with closed shells kept unpolarised. Lower electronic states were searched for at both minima's structures, and not at the other points. The points take a looser SCF tolerance than the default, which moved a test's energy by under 0.2 meV. Where the carrier leaves its orbital on the defect, the difference of the two curves is extended as a straight line. Levels have Kumagai and Oba's correction (Phys. Rev. B 89, 195205), and count from that method's own band edges. The ions beyond the cell are added, as a second vibration that a point charge displaces, to the relaxation energies, Huang–Rhys factors, light, barriers and cross-sections. Cross-sections follow Alkauskas, Yan and Van de Walle (Phys. Rev. B 90, 075202), on each method's anharmonic curves. All take HSE06's electron–phonon coupling with the bands within 26 meV of the edge, uncorrected for the cell's charge, and a point charge's Sommerfeld factor at HSE06's harmonic mean mass. That analysis is by our own code. There is no spin–orbit coupling, dispersion term, vibrational entropy or narrowing of the gap by vibrations.", "lab_check": {"result": "This kind missed most of the marks that were set before it was compared with measurements. Only its levels passed. The figures are HSE06's, mostly for Si, Ge and GaN, and no gate oxide or silicon nitride was checked.", "levels": "Passed in HSE06 and DD-r²SCAN, and missed in the other two. 55 of 57 were found, and missed by 0.13 eV on average (10% of the gap), and by up to 0.67. DD-r²SCAN's missed by 0.13, HISS's by 0.18 and r²SCAN's by 0.28. Differences within a host missed by 0.14 eV, which is 90% of their mean size, though those over 0.2 eV had the right sign in 93% of pairs. The only three in oxides (Ga₂O₃ and ZnO) were all about 0.4 eV too shallow (34 to 71% of their depth). HSE06's gaps of GaN and AlN are 8% too narrow, and the other hybrids' 5 to 16% too wide. Oxides' gaps may be further off.", "relaxation_energies": "Missed. 20 were too large by 0.17 eV on average (53% of the measured mean), as an offset and not a factor, and the other hybrids' were larger still. In GaN about 0.07 eV of that comes from how the measured ones are defined. Changes within a host were good to 28%, and those over 0.1 eV had the right sign in 96% of pairs. Ten phonon energies were 37% too low, largely as they leave out the ions beyond the cell.", "light": "Missed. All 16 energies were too low, by 0.45 eV on average (17%; DD-r²SCAN's missed by 12% and HISS's by 11%) and by up to 1.3 in ZnO, though changes over 0.2 eV within a host all had the right sign. Ten widths in GaN were within 11% on average, but their order was unreliable.", "cross_sections": "Missed badly. 30 of 44 got a value. The 16 that release under three times their relaxation energy were off by a median factor of 10, and by up to 10⁵. The other 14 were off by a median factor of about 6,000, and by up to 10¹⁰ or more, nearly all too low, as were all 7 at attractive centres.", "barriers": "Missed. The cross-sections' own had a value for only 11, which missed by 0.02 eV on average, or as much as their size. Of the 16 classical barriers on the curves, 8 were under 0.1 eV, and the rest were 0.12 to 2.3 eV. So a high barrier or a small cross-section here doesn't show that the real capture is slow."}, "known_error": "A random sample, of 69 levels of 25 defects, was repeated in HSE06 in a cell about twice as large, at one k-point. In gaps over 2 eV the levels moved by 0.3% of the gap on average, the relaxation energies by 1.5% of their mean and the barriers by 5% of theirs. In narrower gaps those were 1.3%, 7% and 27%, the last mostly in a few cases. Cross-sections typically moved under twofold, but at worst by over 10⁵ (in Ge). By the later, fuller set of those repeats, about one in nine distances between the minima, and one in seven Huang–Rhys factors, moved by 10% or more. Searching 26 crossings in all coordinates changed their barriers by about 20% of their mean, and lowered 5 by over 0.1 eV. In a small cell, VASP's HSE06 repeated 172 sums of the two relaxation energies to 0.3% of their mean in the wider gaps, and to 0.5% in the narrower. In one more it ended in another electronic state, and was 55% higher. A barrier that rests on an extended curve is rough. Searching 61 defects again, with three times the random moves, found a lower state at 7 of their 183 stable charges (4%).", "definitions": "Q is the mass-weighted distance along the straight line from the higher charge's minimum (x = 0) to the lower's (x = 1). A charge's relaxation energy is its energy at the other's structure above its own minimum. Its phonon energy is from the cell's curvature along Q about that minimum, and its Huang–Rhys factor counts the phonons in its relaxation. A barrier on the curves is the least classical energy at which the two states meet, with the carrier at its band's edge. Tunnelling or a crossing off the line can make a real activation energy far lower, and a repulsive centre's field adds to it. Marcus's is (released − λ)²/4λ, for the mean relaxation energy λ, where the two are within twofold. A capture is inverted if it releases more than the final charge's relaxation energy. Light's energies are vertical ones, between the level and that band's edge. They're given where they lie in the gap and both charges keep the carrier on the defect, and don't show that it glows. A width is at half height, for a Gaussian. It takes one vibration along the line for all those in the cell, and so is narrower than they would give wherever soft and stiff ones both take part. A cross-section is for direct capture by many phonons alone, into one final structure, and is the coefficient over √(3kT/m), with the density-of-states mass. It leaves out capture through excited or hydrogen-like states, other vibrations, Auger capture and light, so a real one can be far larger. The carrier is taken to be in its band, though many oxides trap holes by themselves. A host's atom between the sites, with an empty site beside it, has sometimes just swung aside by about 1 Å, with its bonds whole. A small v is a vacancy.", "notes_with_values_in_HSE06_unless_they_name_another_method": ["In this host HSE06 traps a hole with no defect, about 0.24 eV from its band's edge. So a defect binds one only by as much as its level is deeper than that.", "Some of these results are doubtful; see the notes after them."], "band_gap_eV": {"HSE06": 4.21, "DD-r²SCAN": 5.54, "HISS": 5.39, "r²SCAN": 3.02}, "level_above_valence_band_eV": {"HSE06": 3.06, "DD-r²SCAN": 3.87, "HISS": 3.8, "r²SCAN": 2.11}, "distance_between_the_minima_u½Å": {"HSE06": 2.89, "DD-r²SCAN": 2.85, "HISS": 2.86, "r²SCAN": 2.85}, "longest_move_of_an_atom_Å": {"HSE06": 0.22, "DD-r²SCAN": 0.21, "HISS": 0.19, "r²SCAN": 0.23}, "part_of_each_relaxation_energy_from_ions_beyond_the_cell_eV": 0.3, "states": [{"charge": 0, "net_spin_μB": 1, "structure_in_HSE06": "One Li lies on a 6-fold site of Ga, with 5 O at 1.94 to 2.22 Å. One N lies 0.88 Å from a 3-fold site of O, with 1 O at 1.35 Å and 2 Ga at 1.94 to 2.11 Å. Those two atoms are 2.98 Å apart. Of the host's other atoms, these have drawn apart: Ga–O from 1.94 to 3.07 Å.", "relaxation_energy_eV": {"HSE06": 1.6, "DD-r²SCAN": 1.66, "HISS": 1.67, "r²SCAN": 1.47}, "phonon_energy_meV": {"HSE06": 37, "DD-r²SCAN": 38, "HISS": 38, "r²SCAN": 37}, "Huang_Rhys_factor": {"HSE06": 39.0, "DD-r²SCAN": 40.0, "HISS": 40.0, "r²SCAN": 36.0}}, {"charge": -1, "net_spin_μB": 0, "structure_in_HSE06": "One Li lies on a 6-fold site of Ga, with 5 O at 1.97 to 2.21 Å. One N lies 0.79 Å from a 3-fold site of O, with 1 O at 1.54 Å and 2 Ga at 1.88 to 2.01 Å. Those two atoms are 2.75 Å apart. Of the host's other atoms, these have drawn apart: Ga–O from 1.94 to 2.84 Å.", "relaxation_energy_eV": {"HSE06": 1.53, "DD-r²SCAN": 1.58, "HISS": 1.59, "r²SCAN": 1.46}, "phonon_energy_meV": {"HSE06": 36, "DD-r²SCAN": 37, "HISS": 37, "r²SCAN": 35}, "Huang_Rhys_factor": {"HSE06": 38.0, "DD-r²SCAN": 39.0, "HISS": 39.0, "r²SCAN": 37.0}}], "electron_capture": {"reaction": "Li_Ga–N_O(0) + e⁻ → Li_Ga–N_O(-1)", "centre": "neutral", "energy_released_eV": {"HSE06": 1.15, "DD-r²SCAN": 1.67, "HISS": 1.59, "r²SCAN": 0.91}, "barrier_on_the_curves_eV": {"HSE06": 0.03, "DD-r²SCAN": 0.0, "HISS": 0.0, "r²SCAN": 0.06}, "Marcus's_barrier_eV": {"HSE06": 0.03, "DD-r²SCAN": 0.0, "HISS": 0.0, "r²SCAN": 0.05}, "emitted_light_eV": {"DD-r²SCAN": 0.1}, "absorbed_light_that_frees_the_carrier_eV": {"HSE06": 2.76, "DD-r²SCAN": 3.34, "HISS": 3.26, "r²SCAN": 2.39}, "doubts_on_the_cross_section": "With the coupling at Li_Ga–N_O(0) instead, HSE06 gives 2.7e-19 cm².", "direct_multiphonon_cross_section_at_300_K_cm²": {"HSE06": 2.3e-15, "DD-r²SCAN": 6.1e-15, "HISS": 6.1e-15, "r²SCAN": 6.8e-16}, "its_range_among_the_hybrids_in_decades": 0.4, "in_HSE06": {"coupling_eV_per_u½Å": 0.027, "coupling_taken_at": "Li_Ga–N_O(-1)", "Sommerfeld_factor_at_300_K": 1.0, "coefficient_at_300_K_cm³_per_s": 5.1e-08, "cross_section_cm²": {"150 K": 2.9e-15, "450 K": 1.9e-15}, "its_activation_energy_near_300_K_eV": -0.01}}, "hole_capture": {"reaction": "Li_Ga–N_O(-1) + h⁺ → Li_Ga–N_O(0)", "centre": "attractive", "energy_released_eV": {"HSE06": 3.06, "DD-r²SCAN": 3.87, "HISS": 3.8, "r²SCAN": 2.11}, "barrier_rests_on_an_extended_curve_in": "HSE06, DD-r²SCAN and r²SCAN", "barrier_on_the_curves_eV": {"r²SCAN": 0.09}, "Marcus's_barrier_eV": {"HSE06": 0.35, "DD-r²SCAN": 0.78, "HISS": 0.72, "r²SCAN": 0.07}, "emitted_light_eV": {"HSE06": 1.45, "DD-r²SCAN": 2.21, "HISS": 2.13, "r²SCAN": 0.64}, "its_width_at_0_K_eV": {"HSE06": 0.61, "DD-r²SCAN": 0.63, "HISS": 0.64}, "absorbed_light_that_frees_the_carrier_eV": {"DD-r²SCAN": 5.44, "HISS": 5.39}, "doubts_on_the_cross_section": "An attractive centre often captures much faster through its hydrogen-like states. A value over 1.1e-14 cm² passes what s-wave scattering allows at 300 K, so it only shows that the capture is very fast.", "direct_multiphonon_cross_section_at_300_K_cm²": {"HSE06": 1.4e-17, "DD-r²SCAN": 1.1e-21, "HISS": 4.7e-21, "r²SCAN": 1.8e-14}, "its_range_among_the_hybrids_in_decades": 4.1, "in_HSE06": {"coupling_eV_per_u½Å": 0.013, "coupling_taken_at": "Li_Ga–N_O(0)", "Sommerfeld_factor_at_300_K": 28.0, "coefficient_at_300_K_cm³_per_s": 8.7e-11, "cross_section_cm²": {"150 K": 3.8e-18, "450 K": 6.1e-17}, "its_activation_energy_near_300_K_eV": 0.08}}, "agreement_between_methods": {"the_level_lies": {"in the gap's upper half": "HSE06, DD-r²SCAN, HISS and r²SCAN"}, "the_lower_barrier_on_the_curves_is": {"the electron's": "HSE06, DD-r²SCAN and HISS", "neither, within 0.05 eV or both too high": "r²SCAN"}, "the_electron's_capture_is": {"not inverted": "HSE06 and r²SCAN", "inverted": "DD-r²SCAN and HISS"}, "the_hole's_capture_is": {"inverted": "HSE06, DD-r²SCAN, HISS and r²SCAN"}, "range_of_λ_among_the_hybrids_as_percent_of_its_mean": 4}, "atoms_in_HSE06": {"orbital_that_takes_the_carrier": "By Löwdin's projections at x = 0.5 and one k-point, which can make like atoms differ, it has 66% on N1 (mostly p) and 18% on O1 (mostly p), and 1% on the half of the atoms that is furthest from the defect.", "bonds_and_near_distances_that_change_most_Å_from_0_to_-1": ["Ga4–O1 2.325 → 2.112", "O1–N1 1.348 → 1.544", "Ga2–O7 2.032 → 2.173", "Ga2–N1 2.110 → 2.008", "Ga4–O8 1.949 → 2.032", "Ga3–O1 1.958 → 1.894"], "columns": "atom | place at x = 0, in Å from the defect's middle | move to x = 1, in Å | moments at x = 0 and 1, in μB | Bader charges likewise", "nearest_atoms": ["Li1 | -0.48 1.14 0.84 | 0.06 -0.03 -0.04 | 0.01 0.00 | 0.90 0.90", "N1 | 0.48 -1.14 -0.84 | 0.07 0.19 0.08 | 0.63 0.00 | -0.49 -0.93", "O1 | 1.71 -1.56 -1.19 | 0.08 -0.10 -0.15 | 0.24 0.00 | -0.83 -0.97", "O2 | -2.33 0.93 0.30 | 0.01 0.00 0.00 | 0.00 0.00 | -1.35 -1.35", "Ga1 | -0.55 -0.58 -2.39 | 0.04 -0.01 0.12 | 0.02 0.00 | 1.91 1.88", "O3 | -0.58 2.62 2.15 | 0.00 0.01 0.00 | 0.00 0.00 | -1.36 -1.36", "O4 | 0.05 2.55 -0.51 | 0.01 0.01 0.00 | 0.00 0.00 | -1.36 -1.36", "O5 | 1.51 0.93 1.45 | 0.01 0.04 0.05 | 0.01 0.00 | -1.36 -1.36", "Ga2 | -0.42 -2.14 0.79 | 0.08 0.07 -0.14 | 0.01 0.00 | 2.02 1.98", "O6 | -0.58 -0.69 2.10 | 0.01 0.00 -0.02 | 0.00 0.00 | -1.35 -1.35", "Ga3 | 2.83 -2.03 0.34 | -0.03 0.01 -0.12 | 0.01 0.00 | 1.96 1.97", "Ga4 | 2.67 -0.40 -2.97 | -0.06 -0.05 0.10 | 0.00 0.00 | 2.03 2.04", "O7 | -0.60 -3.65 2.14 | 0.01 -0.01 -0.02 | 0.00 0.00 | -1.35 -1.35", "O8 | 2.85 0.99 -4.32 | -0.01 -0.02 0.03 | 0.00 0.00 | -1.35 -1.35"]}, "curves_in_HSE06": {"columns": "x | Q in u½Å | the cell's energy in eV above its own minimum, of Li_Ga–N_O(0) | of Li_Ga–N_O(-1). Brackets mark a point that the curve leaves out, as one charge's electrons are changing their state there or before it, and a dash one that wasn't obtained.", "points": ["-1.53 | -4.41 | 2.565 | –", "-1.07 | -3.10 | 1.368 | (3.943)", "-0.68 | -1.96 | 0.583 | (2.981)", "-0.32 | -0.93 | 0.136 | 2.060", "0.00 | 0.00 | 0.000 | 1.234", "0.25 | 0.72 | 0.084 | 0.707", "0.50 | 1.44 | 0.336 | 0.317", "0.75 | 2.16 | 0.748 | 0.080", "1.00 | 2.89 | 1.306 | 0.000", "1.33 | 3.84 | 2.231 | 0.139", "1.69 | 4.88 | (3.161) | 0.596", "2.06 | 5.95 | – | 1.393", "2.46 | 7.10 | – | 2.587"]}, "repeats": {"HSE06_in_80_sites_at_one_k_point": {"level_above_valence_band_eV": 3.09, "distance_u½Å": 2.82, "relaxation_energies_eV": [1.62, 1.54], "barriers_eV": {"electron": 0.03, "hole": 0.39}, "sum_of_that_cell's_own_two_relaxation_energies_at_those_structures_eV": {"HSE06 in our DFT code": 2.398, "HSE06 in VASP 6.6.1, at 600 eV": 2.397}}}, "host_crystal": {"primitive_cell_Å": ["0.0000 3.0398 0.0000", "-1.3888 0.0000 5.6410", "6.1283 -1.5199 0.0022"], "supercell_matrix": [[-2, -2, -1], [-4, 1, 0], [1, -1, -2]], "nearest_image_Å": 12.6, "means_over_directions_in_r²SCAN": {"optical_permittivity": 3.78, "static_permittivity": 11.0, "mean_longitudinal_optical_phonon_meV": 80}, "masses_of_one_band_and_valley_in_HSE06": {"electron": {"density_of_states": 0.27, "harmonic_mean": 0.27}, "hole": {"density_of_states": 3.7, "harmonic_mean": 3.6}}}, "notes_on_the_results": {"notes_with_values_in_HSE06_unless_they_name_another_method": ["This Li_Ga–N_O(-1) lies 0.37 eV above the lowest that was found at that charge, which lies on site 2 of Ga's 2 kinds (6 O at a mean 2.00 Å in the crystal) and site 3 of O's 3 kinds (3 Ga at a mean 1.87 Å in the crystal). The level between the two charges' lowest states, which needs a change of site, is at 2.69 eV from the valence band's edge.", "Li_Ga–N_O(-1) is never the lowest charge (a negative U), by at least 0.10 eV: 0 and -2 are equal at 2.59 eV from the valence band's edge, though their lowest states and its own aren't all on one kind of site."]}, "run_times": ["HSE06 relaxation and search for lower electronic states in our DFT code, 4 runs (170 atoms): 21 to 37 s each on one H100.", "HSE06 in our DFT code: both charges' relaxations, the points of both curves, and the searches for lower electronic states, 2 runs (80 to 170 atoms): 125 to 204 s each on one H100.", "HSE06 relaxation of the perfect supercell, and band edges in the primitive cell, in our DFT code, 2 runs (80 to 170 atoms): 13 to 19 s each on one H200.", "HSE06 electron–phonon couplings with the band edges in our DFT code (170 atoms): 182 s on one H100.", "DD-r²SCAN in our DFT code: both charges' relaxations, the points of both curves, and the searches for lower electronic states (170 atoms): 260 s on one H100.", "DD-r²SCAN relaxation of the perfect supercell, and band edges in the primitive cell, in our DFT code (170 atoms): 17 s on one H200.", "HISS in our DFT code: both charges' relaxations, the points of both curves, and the searches for lower electronic states (170 atoms): 351 s on one H100.", "HISS relaxation of the perfect supercell, and band edges in the primitive cell, in our DFT code (170 atoms): 51 s on one H200.", "r²SCAN in our DFT code: both charges' relaxations, the points of both curves, and the searches for lower electronic states (170 atoms): 1,053 s on 32 vCPUs (Intel Xeon 6975P-C).", "r²SCAN relaxation of the perfect supercell, and band edges in the primitive cell, in our DFT code (170 atoms): 20 s on 32 vCPUs (AMD EPYC)."]}